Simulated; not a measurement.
{"property": "XPS core-level shifts at a defect", "host": "zinc-blende GaP", "formula": "GaP", "space_group": "F-43m", "defect": "Ti on a site of Ga", "symbol": "Ti_Ga(+1)", "charge": 1, "series": ["Core-level shifts of the host's atoms around a guest on a site of Ga in zinc-blende GaP"], "method": "Every value is calculated by DFT, and not measured, in the plane-wave PAW program VASP 6.6.1. The cell has 216 sites, on a lattice from r²SCAN in our DFT code, with one mean-value k-point, a cutoff of 410 eV, a finer grid for the density than usual and the PAW files Ga_GW, P_GW and Ti_sv. The Ga that gets a hole has Ga_d_GW instead, whose d shell is in the valence, both with the hole and without, but not in the relaxation or the table of atoms. The start is the lowest state of this charge in an earlier search of many sites, shapes and spins, in r²SCAN and HSE06. Its relaxation is in the meta-GGA r²SCAN, as a closed shell. That state's bonds, charges and core levels are used to choose at most three atoms, within 5.5 Å of the defect. On that structure, r²SCAN, the screened hybrid HSE06 and the GGA PBEsol give each one's binding energy as the difference of two total energies (ΔSCF), without and with a whole core hole. Its electron leaves the cell, the valence electrons relax, and the atoms and the other core electrons are held. The hole has no spin, and there is no spin–orbit coupling. Such an energy holds a constant of the PAW file, so only its shift is given, from a reference in the same supercell. Our own code aligns each cell with the perfect one by its far atoms' core levels, and takes out the potential of a charged defect's images, as Kumagai and Oba's point charges (Phys. Rev. B 89, 195205) in the crystal's calculated static permittivity. Bader charges are from critic2, with the smooth valence density summed in the whole density's basins, so they can differ from all-electron ones. The warm-ups start from neutral atoms' density, which in a charged cell draws a harmless warning from VASP's mixer (BRMIX).", "definitions": "A positive shift is to a higher binding energy. It's that between two peaks of one sample, with one Fermi level, in the limit of few defects. A defect that moves the Fermi level also moves all the peaks together, which isn't counted. A charged defect's own potential is counted, with no screening by free carriers or by a nearby defect of the other sign. The initial-state part is from the Kohn–Sham core level in the ground state, and the screening part is the rest, which is negative where the electrons screen the hole better than at the reference. The final state is the one that an SCF with a closed shell reached, and there are no satellites, widths or intensities. Few atoms lie beside a dilute defect, so a shift doesn't show that its peak could be seen. A small v is a vacancy.", "lab_check": "This method missed its lab check, whose mark was a mean miss of 25%. On 36 shifts of a host's atom with one or two known bonds changed, r²SCAN's mean miss was 0.63 eV, or 56% of the measured shifts' mean size (59% in HSE06 and 52% in PBEsol). Of the 34 that were measured at 0.3 eV or more, it gave 33 the right sign and 1 almost no shift, but it gave the smaller shift of Si–H in silicon the wrong sign. All are lines of O, C, Si, Ge or As, so no metal's line was checked, and none was measured at a lone defect in a bulk crystal. They are of the same bond at a surface, at an interface or in a film, where its strain, screening and charge differ. Our shift was too large in 13 of the 14 where our defect was charged (mostly O–H), and too small in 15 of the 22 where it was neutral. On 6 shifts between two forms of a guest, mostly in heavily doped or implanted samples, r²SCAN's mean miss was 2.55 eV (89%), with every sign right. Most of that miss is from two shifts in SiO₂ between forms of opposite charge, which it made about 2.5 times too large.", "known_error": "In our tests in r²SCAN, a cell about twice as large moved 35 shifts at 16 charged defects by a mean 0.02 eV (1.5% of their mean size) and at most 0.08, and 12 shifts at 6 neutral ones by a mean 0.04 eV (6%) and at most 0.15, at a deep defect in silicon. A cutoff of 600 eV with harder PAW files for the light elements moved 20 shifts by a mean 0.01 eV (0.7%). Like atoms' core levels in the perfect cells differ by up to 0.04 eV, and mostly by under 0.01, so a shift of under 0.1 eV means little. Searching 47 defects again, with three times the random moves, found a state that was over 0.1 eV lower at 5 of their 154 stable charges (3%), all in oxides.", "notes": ["Ti's own line isn't given, as this defect is the reference for Ti's other forms in this crystal.", "With one k-point, atoms that should be alike beside a deep defect in silicon can differ in their places and shifts, and the most shifted of them is the one given. This host has shown the same error.", "In our tests on a few gas molecules, the frozen core of this PAW file for P made P 2p shifts about 8% larger than all-electron ΔSCF's in PySCF."], "lines": [{"line": "P 2p", "atom": "P3", "which": "the P whose bonds the defect changes most, or one of several such, which is on or near a site of its own, 2.4 Å from the nearest part of the defect", "neighbours_in_r²SCAN": "1 Ti at 2.39 Å and 3 Ga at 2.39 Å", "Bader_charge_in_r²SCAN_e": -0.96, "against": "the line of P in the perfect crystal", "shift_eV": {"r²SCAN": 0.16, "HSE06": 0.21, "PBEsol": 0.14}, "agreement_between_methods": "The three methods agree on the sign. They span 0.07 eV, or 41% of their mean size.", "parts_in_r²SCAN_eV": {"initial_state": 0.19, "screening": -0.03}, "alignment_and_images_included_in_r²SCAN_eV": 0.21, "reference_sites_in_r²SCAN": [{"neighbours": "4 Ga at 2.36 Å", "Bader_charge_e": -0.8}]}, {"line": "Ga 2p", "atom": "Ga7", "which": "of the Ga at and around the defect, the one with the largest initial-state shift, which is on or near a site of its own, 3.9 Å from the nearest part of the defect", "neighbours_in_r²SCAN": "4 P at 2.35 to 2.39 Å", "Bader_charge_in_r²SCAN_e": 0.8, "against": "the line of Ga in the perfect crystal", "shift_eV": {"r²SCAN": 0.31, "HSE06": 0.33, "PBEsol": 0.29}, "agreement_between_methods": "The three methods agree on the sign. They span 0.04 eV, or 13% of their mean size.", "parts_in_r²SCAN_eV": {"initial_state": 0.33, "screening": -0.02}, "alignment_and_images_included_in_r²SCAN_eV": 0.21, "reference_sites_in_r²SCAN": [{"neighbours": "4 P at 2.36 Å", "Bader_charge_e": 0.8}]}], "structure_in_r²SCAN": {"shape": "One Ti lies on a 4-fold site of Ga, with 4 P at 2.39 Å.", "largest_force_eV_per_Å": 0.02, "triplet_above_the_closed_shell_at_this_structure_and_k_point_eV": 0.96, "nearest_and_most_shifted_atoms": {"columns": "atom, x, y and z (Å from the defect's middle), Bader charge (e), and initial-state shift (eV; Ga 2p and P 2p) from its own site in the perfect crystal, or for one of the defect's own atoms from its reference. The initial-state shifts of Ga are rough here, with the d shell frozen, which has moved them by up to 0.6 eV, or more than their size", "rows": ["Ti1 0.000 0.000 0.000 +1.58 –", "P2 1.375 1.389 1.374 -0.96 +0.19", "P3 -1.379 1.379 -1.379 -0.96 +0.19", "P4 -1.389 -1.374 1.374 -0.96 +0.19", "P5 1.375 -1.374 -1.389 -0.96 +0.19", "Ga6 0.017 -2.743 2.743 +0.80 +0.37", "Ga7 2.744 -0.016 2.744 +0.80 +0.37", "Ga8 2.744 -2.744 0.016 +0.80 +0.37", "Ga9 -2.756 0.031 2.743 +0.80 +0.36", "Ga10 -2.756 -2.744 -0.031 +0.80 +0.36", "Ga11 -0.030 2.757 2.743 +0.80 +0.36", "Ga12 -0.030 -2.743 -2.757 +0.80 +0.36", "Ga13 2.744 2.756 -0.031 +0.80 +0.36", "Ga14 2.744 0.031 -2.756 +0.80 +0.36", "Ga15 -2.753 -0.016 -2.754 +0.80 +0.36", "Ga16 -2.754 2.754 0.016 +0.80 +0.36", "Ga17 0.017 2.754 -2.754 +0.80 +0.36"]}, "primitive_cell_Å": ["2.7260 -2.7260 0.0000", "-2.7260 0.0000 -2.7260", "2.7260 2.7260 0.0000"], "supercell_matrix": [[-3, -6, -3], [-3, 0, 3], [-3, 0, -3]], "nearest_image_Å": 16.4}, "run_times": ["r²SCAN relaxation in VASP, with core levels and a triplet's single point (216 atoms): 1,718 s on 16 vCPUs (AMD EPYC).", "r²SCAN relaxation of the perfect cell in VASP, with core levels (216 atoms): 505 s on 16 vCPUs (AMD EPYC).", "r²SCAN single point in VASP, and its Bader charges in critic2, 2 runs (216 atoms): 823 to 1,439 s each on 16 vCPUs (AMD EPYC).", "r²SCAN single points without a core hole and with each, in VASP, from a semilocal warm-up, 4 runs (216 atoms): 720 to 1,519 s each on 16 vCPUs (AMD EPYC, Intel Xeon).", "HSE06 single point without a core hole, in VASP, from a semilocal warm-up, 4 runs (216 atoms): 1,816 to 2,144 s each on 16 vCPUs (AMD EPYC, Intel Xeon).", "HSE06 single point with a core hole, in VASP, from a semilocal warm-up, 4 runs (216 atoms): 1,848 to 2,580 s each on 16 vCPUs (AMD EPYC).", "PBEsol single points without a core hole and with each, in VASP, from a semilocal warm-up, 4 runs (216 atoms): 366 to 921 s each on 16 vCPUs (AMD EPYC, Intel Xeon).", "PBEsol single point without a core hole, in VASP, from a semilocal warm-up (216 atoms): 176 s on 16 vCPUs (Intel Xeon)."]}